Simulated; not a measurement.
{"formula": "LaTa7O19", "space_group": "P-6c2", "property": "electric field gradients and quadrupole couplings", "method": {"name": "r²SCAN", "program": "dft", "known_error": "In our tests on 74 crystals, 83 quadrupole couplings of various elements lay typically 10% from the measured ones, and within 25% four times in five, though small ones can be far off."}, "notes": ["The gradients are for atoms at rest. Vzz is the tensor's principal value of largest size. A coupling is the size of eQVzz/h, for the isotope's tabulated quadrupole moment Q (Stone, IAEA, INDC(NDS)-0833, 2021). A site's number counts its element's sites in the structure's order.", "Spin–orbit coupling is left out, which can move the gradients at and beside Ta. In our tests it moved some heavy elements' by next to nothing, and Bi's in Bi₂Se₃ by over half.", "The remaining notes are on the crystal's structure and ground state.", "In a wide-gap oxide of Ti, V, Nb, Ta, Mo or W, the gap in r²SCAN is typically 0 to 15% below the measured edge of absorption, by our tests.", "With spin–orbit coupling a gap in r²SCAN is usually too narrow, so it needn't be nearer the real one than the gap without."], "caution": "Some of these results are doubtful; see the notes after them.", "values": {"sites": {"La": {"Vzz_1e21_V_per_m2": -2.11, "asymmetry": 0.0, "Vzz_axis": "along c (towards a neighbouring O)", "isotope": "139La", "quadrupole_coupling_size_MHz": 10.5, "highest_NQR_line_MHz": 2.25}, "Ta1": {"Vzz_1e21_V_per_m2": -6.76, "asymmetry": 0.0, "isotope": "181Ta", "quadrupole_coupling_size_MHz": 518, "highest_NQR_line_MHz": 111}, "Ta2": {"Vzz_1e21_V_per_m2": 31.5, "asymmetry": 0.26, "isotope": "181Ta", "quadrupole_coupling_size_MHz": 2415, "highest_NQR_line_MHz": 514}, "O1": {"Vzz_1e21_V_per_m2": -1.16, "asymmetry": 0.0, "isotope": "17O", "quadrupole_coupling_size_MHz": 0.72, "highest_NQR_line_MHz": 0.216}, "O2": {"Vzz_1e21_V_per_m2": -2.96, "asymmetry": 0.0, "isotope": "17O", "quadrupole_coupling_size_MHz": 1.83, "highest_NQR_line_MHz": 0.55}, "O3": {"Vzz_1e21_V_per_m2": -2.57, "asymmetry": 0.75, "isotope": "17O", "quadrupole_coupling_size_MHz": 1.59, "highest_NQR_line_MHz": 0.439}, "O4": {"Vzz_1e21_V_per_m2": -2.04, "asymmetry": 0.84, "isotope": "17O", "quadrupole_coupling_size_MHz": 1.26, "highest_NQR_line_MHz": 0.343}, "O5": {"Vzz_1e21_V_per_m2": 2.86, "asymmetry": 0.42, "isotope": "17O", "quadrupole_coupling_size_MHz": 1.77, "highest_NQR_line_MHz": 0.514}}}, "structure": {"cell": {"a": 6.243, "c": 20.03}, "sites": [["La", "2a", 0, 0, 0], ["Ta", "2c", "1/3", "2/3", 0], ["Ta", "12l", 0.0265, 0.3351, 0.1563], ["O", "4g", 0, 0, 0.1327], ["O", "4h", "1/3", "2/3", 0.1681], ["O", "6k", 0.0425, 0.2905, 0.25], ["O", "12l", 0.0977, 0.3888, 0.0575], ["O", "12l", 0.4206, 0.0877, 0.6538]], "relaxed_in": "r²SCAN", "starting_structure": "a calculated one from the Materials Project"}, "ground_state": {"method": "r²SCAN", "program": "dft", "energy_above_hull_meV_per_atom": 0, "magnetic_order": "none"}, "notes_on_the_results": {"notes": ["Where the asymmetry is near 1, Vzz's sign and axis say little.", "The remaining notes are on the crystal's structure and ground state.", "The ground state's band edges weren't searched for again with spin–orbit coupling, so its gap with that may be too wide."]}, "run_times": {"this_property": ["r²SCAN single point with electric field gradients (54 atoms, 72 k-points): 65 s on 16 vCPUs (Intel Xeon)."]}}